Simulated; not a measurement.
{"formula": "Rb3TlV2O8", "space_group": "P-3m1", "property": "relaxed structure and formation energy", "method": {"name": "r²SCAN", "program": "dft", "known_error": "On oxides and halides in our tests, it missed measured formation enthalpies by 0.07 eV per atom and volumes by 1% on average. Its competing phases and elements may have used any of our builds. Put on one zero, their energies agreed within 0.13 meV per atom in nine of ten, but about one magnetic run in fifty ended in another state."}, "notes": ["A learned potential took the relaxation's first steps, and DFT finished it. No distortion of lower symmetry was looked for, except any that an order of spins or orbitals brings, so the crystal may be unstable against one.", "The values with spin–orbit coupling rest on a further run, with no atom moved. All the others leave it out.", "The hull is built from a list of measured and predicted phases of these elements, in the same method. Most of those were relaxed by a learned potential and then loosely by DFT, which in a few left the potential's cell as it was.", "In our tests the cohesive energies of 22 transition metals missed by 0.4 eV per atom on average, and a compound carries its elements' errors in proportion.", "Without spin–orbit coupling, which lowers free atoms of Tl, Pb, Bi and Po, the cohesive energy is too high.", "A label such as Rb1 counts that element's sites, in the structure's order.", "The formation energy is relative to bcc Rb, hcp Tl, bcc V and O₂ molecules.", "Our list of phases has no other structure of this formula, so none was compared.", "In a chromate or an alkali metal's vanadate, the gap in r²SCAN can be too wide, as four were by 15 to 23% in our tests."], "structure": {"cell": {"a": 5.961, "c": 7.793}, "sites": [["Rb", "1a", 0, 0, 0], ["Rb", "2d", "1/3", "2/3", 0.3071], ["Tl", "1b", 0, 0, 0.5], ["V", "2d", "1/3", "2/3", 0.7452], ["O", "2d", "1/3", "2/3", 0.9563], ["O", "6i", 0.1747, 0.8253, 0.6714]], "relaxed_in": "r²SCAN", "before_relaxation": {"source": "a calculated one from the Alexandria database", "space_group": "P-3m1", "cell": {"a": 6.062, "c": 7.965}, "sites": [["Rb", "1a", 0, 0, 0], ["Rb", "2d", "1/3", "2/3", 0.3006], ["Tl", "1b", 0, 0, 0.5], ["V", "2d", "1/3", "2/3", 0.7425], ["O", "2d", "1/3", "2/3", 0.9535], ["O", "6i", 0.174, 0.826, 0.6706]]}}, "values": {"formation_energy_eV_per_atom": -2.189, "energy_above_hull_meV_per_atom": 6, "cohesive_energy_eV_per_atom": 4.79, "band_gap_eV": 2.98, "gap_is_direct": true, "least_direct_gap_eV": 2.98, "density_g_per_cm3": 4.78, "volume_Å3_per_atom": 17.13, "magnetic_order": "none", "formation_energy_with_spin_orbit_eV_per_atom": -2.181, "band_gap_with_spin_orbit_eV": 2.99, "least_direct_gap_with_spin_orbit_eV": 2.99, "dimensions_of_bonding": 3, "is_polar": false, "nearest_neighbours_Å": {"V–O": 1.65, "Tl–O": 2.24, "Rb–O": 2.73}, "neighbours": {"Rb1": "12 O (6 at 3.13 and 6 at 3.46 Å)", "Rb2": "10 O (1 at 2.73, 6 at 2.99 and 3 at 3.28 Å)", "Tl": "6 O at 2.24 Å [TlO₆ octahedron]", "V": "4 O (1 at 1.65 and 3 at 1.74 Å) [VO₄ tetrahedron]", "O1": "1 V at 1.65 Å and 4 Rb (1 at 2.73 and 3 at 3.46 Å)", "O2": "1 V at 1.74 Å, 1 Tl at 2.24 Å (V–O–Tl 163°) and 4 Rb (2 at 2.99, 1 at 3.13 and 1 at 3.28 Å)"}, "shortest_distances_of_other_pairs_Å": {"Rb–V": 3.41, "Rb–Tl": 3.76, "Tl–V": 3.94}, "lowest_mixture_of_other_formulas": [{"formula": "Rb5V3O10", "space_group": "P4_12_12", "share_of_atoms": 0.643, "formation_energy_eV_per_atom": -2.49, "structure_is_from": "the Materials Project"}, {"formula": "Tl2O3", "space_group": "Ia-3", "share_of_atoms": 0.179, "formation_energy_eV_per_atom": -0.783, "structure_is_from": "the Materials Project"}, {"formula": "RbVO3", "space_group": "Pbcm", "share_of_atoms": 0.179, "formation_energy_eV_per_atom": -2.543, "structure_is_from": "the Materials Project"}], "energy_above_that_mixture_meV_per_atom": 6}, "notes_on_the_results": {"notes": ["Through its 6 O, Tl shares corners with 6 V. Through its 4 O, V shares corners with 3 Tl. That count leaves out Rb.", "No moments survive from a start with parallel spins.", "The band gap is direct, at M. The valence bands are as high at A, to within 0.01 eV."]}, "run_times": {"relaxation_and_ground_state": ["The learned potential PET-OMat, first guess at the structure, which DFT may not use (14 atoms): 10 s on 4 vCPUs (Intel Xeon).", "r²SCAN single point, 3 runs (14 atoms): from 6 s (36 k-points) to 15 s (240 k-points) on 4 vCPUs (Intel Xeon), summing to 34 s.", "r²SCAN relaxation (14 atoms, 36 k-points, 6 steps): 10 s on 4 vCPUs (Intel Xeon).", "r²SCAN single point with band energies, 2 runs (14 atoms, 36 k-points): 9 s (bands at 16 k-points) and 13 s (bands at 38 k-points) on 4 vCPUs (Intel Xeon).", "r²SCAN+SOC single point with band energies (14 atoms, 36 k-points, bands at 8 k-points): 7 s on 16 vCPUs (Intel Xeon).", "Together these used 6.9 vCPU-minutes."]}}